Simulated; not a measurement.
{"formula": "Sn3As2Te2S4", "space_group": "R-3m", "property": "refractive index and optical absorption", "method": {"name": "r²SCAN+rVV10 by independent particles, moved to HSE06's gap, without excitons, local fields, phonons or spin–orbit coupling", "program": "dft"}, "notes": ["Coordinates of k are in the reciprocal axes of the conventional cell.", "The remaining notes are on the crystal's structure and ground state.", "The ground state's two gaps alone don't show whether spin–orbit coupling has inverted the bands."], "caution": "Some of these results are doubtful; see the notes after them.", "structure": {"cell": {"a": 3.999, "c": 59.01}, "sites": [["Sn", "3a", 0, 0, 0], ["Sn", "6c", 0, 0, 0.2751], ["As", "6c", 0, 0, 0.4461], ["Te", "6c", 0, 0, 0.1939], ["S", "6c", 0, 0, 0.0856], ["S", "6c", 0, 0, 0.3622]], "relaxed_in": "r²SCAN+rVV10", "starting_structure": "a calculated one, made by putting other elements into a structure from the Materials Project or the Crystallography Open Database and relaxing it with the learned potential PET-OMat"}, "values": {"refractive_index_at_589_nm": null, "onset_of_direct_absorption_at_1_per_μm_eV": null}, "ground_state": {"method": "r²SCAN+rVV10", "program": "dft", "energy_above_hull_meV_per_atom": 87, "magnetic_order": "none"}, "notes_on_the_results": {"notes": ["The unshifted direct gap is under 0.15 eV. The dipoles grow as one over that gap, and a shift doesn't shrink them, so the absorption near the edge can be far too high. So none of the figures in these notes is given as a value.", "Optical spectrum by independent particles, in the DFT code with r²SCAN+rVV10, without excitons, local fields, phonons or spin–orbit coupling. Every transition is moved up by 0.10 eV, which makes the least direct gap 0.24 eV, as in HSE06. That is also its band gap, to within 0.02 eV.", "The transition across r²SCAN+rVV10's least direct gap, at the zone-boundary point k = (0, 0, 1.5), is weak: its Kane energy 2|p|²/m is 0.69 eV, as a mean over polarisations (0.00 across c and 2.1 along c). The first one at that point whose mean Kane energy is 1 eV or more lies 0.52 eV higher.", "Averaged over polarisations, absorption reaches 1 per μm (10⁴ cm⁻¹) at 0.31 eV, which is 0.08 eV above the band gap of 0.23 eV, and 10 per μm at 0.85 eV. At 589 nm (2.10 eV) it is 84 per μm.", "Some polarisation reaches 1 per μm at 0.25 eV, and at 0.34 eV all of them do, a spread of 0.09 eV. By axis, it is first reached at 0.34 eV across c and 0.25 eV along c.", "Up to 7 eV, the mean ε₂ has a peak of 39 at 1.9 eV.", "With the ions held, the mean permittivity is 39.36 in the static limit, for a long-wave index of 6.27 and a birefringence of 0.519. At 589 nm the mean refractive index is 4.37 (4.29 across c and 4.54 along c), with a birefringence of 0.251. That photon's energy lies above the direct gap, so the index there is the real part of a complex one, and can change fast with the wavelength. The mean index doesn't rise from 656 nm to 486, where it is 5.17 and 3.68, so it has no Abbe number.", "Sunlight (AM1.5G) offers 69.0 mA/cm² above the band gap of 0.23 eV, of which a film 500 nm thick on a mirror, with no reflection at its front, absorbs 68.5. With only the radiative loss of a perfect absorber with that gap, the film's efficiency would be 2.4%.", "Local fields would lower the index and the absorption most for light polarised perpendicular to its layers. If p, d or f levels of Te form a band edge, spin–orbit coupling mixes them, which can brighten a weak or forbidden transition, though not one that parity forbids, and can shrink the spread between polarisations.", "The remaining notes are on the crystal's structure and ground state.", "In r²SCAN+rVV10, a gap as narrow as this crystal's is often half the real one, or less."], "on_the_method": {"known_error": "Our tests don't cover a spectrum that fails its checks."}}, "run_times": {"this_property": ["HSE06 single point with band energies, 3 runs (11 atoms, 64 k-points): from 26 s to 38 s (both of those: bands at 3 k-points) on 16 vCPUs, summing to 97 s.", "r²SCAN+rVV10 single point with independent-particle optics, 2 runs (11 atoms, 169 k-points): 44 s (1 k-point for the optics, 15 empty bands) and 7.1 min (51 empty bands) on 4 vCPUs (AMD EPYC).", "Together these used 57 vCPU-minutes."]}}